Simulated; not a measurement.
{"formula": "Mg2MnTaO6", "space_group": "P2_1/m", "property": "electric field gradients and quadrupole couplings", "method": {"name": "r²SCAN+U (U = 1.7 eV on Mn)", "program": "dft", "known_error": "In our tests on 74 crystals, none a known magnet or with a U, 83 quadrupole couplings lay typically 10% from the measured ones, but small ones can be far off, and in four salts with nearly degenerate d orbitals Fe's Mössbauer splittings were mostly 1.6 to 3 times too large."}, "notes": ["The gradients are for atoms at rest. Vzz is the tensor's principal value of largest size. A coupling is the size of eQVzz/h, for the isotope's tabulated quadrupole moment Q (Stone, IAEA, INDC(NDS)-0833, 2021). A site's number counts its element's sites in the structure's order.", "Spin–orbit coupling is left out, which can move the gradients at and beside Ta. In our tests it moved some heavy elements' by next to nothing, and Bi's in Bi₂Se₃ by over half.", "The gradients are those of the magnetic state, whose order, uneven filling of the orbitals or slight distortion can give a site a gradient or an asymmetry that the structure's symmetry forbids. Where it makes a site's atoms differ, the largest is given. An NQR line leaves out the hyperfine field of that order, which would split it.", "The remaining notes are on the crystal's structure and ground state.", "In our tests on oxides, the gap in r²SCAN with a U missed measured ones by 0.5 eV on average, and was about as often too wide as too narrow.", "r²SCAN+U can choose the wrong magnetic order, or give one to a crystal that really has none."], "caution": "Some of these results are doubtful; see the notes after them.", "values": {"sites": {"Mg1": {"Vzz_1e21_V_per_m2": -2.4, "asymmetry": 0.01, "isotope": "25Mg", "quadrupole_coupling_size_MHz": 11.6, "highest_NQR_line_MHz": 3.47}, "Mg2": {"Vzz_1e21_V_per_m2": -0.98, "asymmetry": 0.09, "isotope": "25Mg", "quadrupole_coupling_size_MHz": 4.7, "highest_NQR_line_MHz": 1.41}, "Mn": {"Vzz_1e21_V_per_m2": -3.55, "asymmetry": 0.68, "Vzz_axis": "at 82° to its shortest bond (to O)", "isotope": "55Mn", "quadrupole_coupling_size_MHz": 28.4, "highest_NQR_line_MHz": 7.91}, "Ta": {"Vzz_1e21_V_per_m2": -25.6, "asymmetry": 0.82, "isotope": "181Ta", "quadrupole_coupling_size_MHz": 1959, "highest_NQR_line_MHz": 390}, "O1": {"Vzz_1e21_V_per_m2": 6.52, "asymmetry": 0.31, "isotope": "17O", "quadrupole_coupling_size_MHz": 4.03, "highest_NQR_line_MHz": 1.19}, "O2": {"Vzz_1e21_V_per_m2": 1.82, "asymmetry": 0.58, "isotope": "17O", "quadrupole_coupling_size_MHz": 1.13, "highest_NQR_line_MHz": 0.32}, "O3": {"Vzz_1e21_V_per_m2": -1.89, "asymmetry": 0.52, "isotope": "17O", "quadrupole_coupling_size_MHz": 1.17, "highest_NQR_line_MHz": 0.336}, "O4": {"Vzz_1e21_V_per_m2": 4.21, "asymmetry": 0.28, "isotope": "17O", "quadrupole_coupling_size_MHz": 2.6, "highest_NQR_line_MHz": 0.769}}}, "structure": {"cell": {"a": 5.17, "b": 7.435, "c": 5.439, "beta": 94.69}, "sites": [["Mg", "2e", 0.0004, 0.25, 0.5641], ["Mg", "2e", 0.5192, 0.25, 0.0519], ["Mn", "2a", 0, 0, 0], ["Ta", "2d", 0.5, 0, 0.5], ["O", "2e", 0.1286, 0.25, 0.9337], ["O", "2e", 0.362, 0.25, 0.4446], ["O", "4f", 0.1967, 0.5707, 0.666], ["O", "4f", 0.3229, 0.564, 0.176]], "relaxed_in": "r²SCAN+U (U = 1.7 eV on Mn)", "starting_structure": "a calculated one from the Alexandria database"}, "ground_state": {"method": "r²SCAN+U", "program": "dft", "energy_above_hull_meV_per_atom": 103, "magnetic_order": "antiferromagnetic"}, "notes_on_the_results": {"notes": ["By Löwdin's projections, Mn's d orbitals hold 5.01 electrons, and dxy + dx²−y² − (dxz + dyz)/2 − dz² is −0.37, with z along the axis of Vzz. These counts move charge from anions to cations, so they compare only between sites with like neighbours, and to about 0.03 electron. A positive imbalance makes Vzz more positive, but uneven p orbitals, which aren't counted, often outweigh it.", "Where the asymmetry is near 1, Vzz's sign and axis say little.", "The remaining notes are on the crystal's structure and ground state.", "The electrons with a U may settle in several states, and this is the lowest that a search found in this cell."]}, "run_times": {"this_property": ["r²SCAN+U single point with electric field gradients (40 atoms, 96 k-points, spin-polarised): 80 s on 16 vCPUs (Intel Xeon).", "r²SCAN+U single point (40 atoms, 96 k-points, spin-polarised): 27 s on 16 vCPUs (AMD EPYC).", "Together these used 29 vCPU-minutes."]}}